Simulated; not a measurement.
{"formula": "Sr2AlRuO6", "space_group": "Fm-3m", "property": "altermagnetism and spin splitting", "method": {"name": "r²SCAN", "program": "dft", "known_error": "Its classing of a given order agreed with a second analysis for all 137 antiferromagnets in our tests, so it is as sure as the calculated order and structure."}, "notes": ["These values belong to the calculated collinear order, which may well not be the real one, and another order would have others.", "The remaining notes are on the crystal's structure and ground state.", "r²SCAN can choose the wrong magnetic order, or give one to a crystal that really has none."], "caution": "The crystal's structure or ground state is in some doubt; see the notes after the results.", "structure": {"cell": {"a": 7.695}, "sites": [["Sr", "8c", 0.25, 0.25, 0.25], ["Al", "4a", 0, 0, 0], ["Ru", "4b", 0.5, 0.5, 0.5], ["O", "24e", 0.2471, 0, 0]], "relaxed_in": "r²SCAN", "starting_structure": "a calculated one from the Alexandria database"}, "values": {"is_altermagnet": false, "largest_spin_moment_within_a_sphere_μB": 1.48}, "ground_state": {"method": "r²SCAN", "program": "dft", "energy_above_hull_meV_per_atom": 0, "magnetic_order": "antiferromagnetic"}, "notes_on_the_results": {"notes": ["In the calculated order, spins are opposed in 2/3 of the Ru–Ru pairs at 5.44 Å and in none at 7.70 Å. The real crystal's pattern can be another.", "It isn't an altermagnet, since a translation takes one spin's atoms to the other's, which makes the two spins' bands the same at every k-point. None of the orders that were searched is one.", "The remaining notes are on the crystal's structure and ground state.", "Without a U, the gap in r²SCAN of a compound with moments on an open d shell can be several times too narrow.", "The ground state leaves out spin–orbit coupling, which is strong on Ru, and can change or remove the moments, and with them the order and any gap."]}}